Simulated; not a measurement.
{"formula": "La2Ni4BiAs3", "space_group": "P-4m2", "property": "electric field gradients and quadrupole couplings", "method": {"name": "r²SCAN", "program": "our DFT code", "known_error": "In our tests on 74 crystals, 83 quadrupole couplings of various elements lay typically 10% from the measured ones, and within 25% four times in five, though small ones can be far off."}, "notes": ["The gradients are for atoms at rest. Vzz is the tensor's principal value of largest size. A coupling is the size of eQVzz/h, for the isotope's tabulated quadrupole moment Q (Stone, IAEA, INDC(NDS)-0833, 2021, and for Bi arXiv:2503.19488). A site's number counts its element's sites in the structure's order. The gradients are calculated with harder PAW data than usual, which can change the gradients at elements other than Bi by about a tenth.", "Spin–orbit coupling is left out, which can move the gradients at and beside Bi. In our tests it moved some heavy elements' by next to nothing, and Bi's in Bi₂Se₃ by over half."], "caution": "Some of these results are doubtful; see the notes after them.", "structure": {"cell": {"a": 4.326, "c": 9.759}, "sites": [["La", "2g", 0, 0.5, 0.2276], ["Ni", "1a", 0, 0, 0], ["Ni", "1b", 0.5, 0.5, 0], ["Ni", "2g", 0, 0.5, 0.6372], ["Bi", "1c", 0.5, 0.5, 0.5], ["As", "1d", 0, 0, 0.5], ["As", "2g", 0, 0.5, 0.8788]], "relaxed_in": "r²SCAN", "starting_structure": "a calculated one from the Alexandria database"}, "values": {"sites": {"La": {"Vzz_1e21_V_per_m2": 3.69, "asymmetry": 0.19, "isotope": "139La", "quadrupole_coupling_size_MHz": 18.4, "highest_NQR_line_MHz": 3.93}, "Ni1": {"Vzz_1e21_V_per_m2": 0.59, "asymmetry": 0.0, "isotope": "61Ni", "quadrupole_coupling_size_MHz": 2.3, "highest_NQR_line_MHz": 1.15}, "Ni2": {"Vzz_1e21_V_per_m2": 0.65, "asymmetry": 0.0, "isotope": "61Ni", "quadrupole_coupling_size_MHz": 2.53, "highest_NQR_line_MHz": 1.26}, "Ni3": {"Vzz_1e21_V_per_m2": -1.8, "asymmetry": 0.26, "isotope": "61Ni", "quadrupole_coupling_size_MHz": 7.04, "highest_NQR_line_MHz": 3.56}, "Bi": {"Vzz_1e21_V_per_m2": -54.9, "asymmetry": 0.0, "Vzz_axis": "along c", "isotope": "209Bi", "quadrupole_coupling_size_MHz": 560, "highest_NQR_line_MHz": 93.4}, "As1": {"Vzz_1e21_V_per_m2": -11.1, "asymmetry": 0.0, "isotope": "75As", "quadrupole_coupling_size_MHz": 83.1, "highest_NQR_line_MHz": 41.6}, "As2": {"Vzz_1e21_V_per_m2": 0.2, "asymmetry": 0.68, "isotope": "75As", "quadrupole_coupling_size_MHz": 1.48, "highest_NQR_line_MHz": 0.794}}}, "ground_state": {"method": "r²SCAN", "program": "our DFT code", "energy_above_hull_meV_per_atom": 87, "magnetic_order": "none"}, "notes_on_the_results": {"notes": ["By Löwdin's projections, Bi's p orbital along the axis of Vzz holds 1.28 electrons, and the two across it 1.03 each on average. These counts move charge from anions to cations, so they compare only between sites with like neighbours, and to about 0.03 electron. In our tests such counts followed large changes of a gradient, but not always those of about 10%.", "The gradient at Ni1, Ni2 and Ni3 is less sure than the known error says. In our repeats of gradients over 0.3 × 10²¹ V/m² that passed our other checks, our DFT code's and VASP's sizes differed by over a quarter at 17 of 48 sites of Ni and 12 of 44 of Ir, against 4% of all others.", "At La, Ni1, Ni2, Ni3, As1 and As2, a coarser mesh of k-points may change the gradient by up to a quarter, or by 0.04 × 10²¹ V/m² where it is small."]}, "run_times": {"this_property": ["Our DFT code, r²SCAN single point with electric field gradients (10 atoms, 2,250 k-points, 800 eV cutoff): 2.1 min on 16 vCPUs (AMD EPYC).", "Our DFT code, r²SCAN single point with electric field gradients (10 atoms, 1,024 k-points, 800 eV cutoff): 3.0 min on 4 vCPUs (AMD EPYC).", "Our DFT code, r²SCAN single point (10 atoms, 486 k-points): 60 s on 4 vCPUs (AMD EPYC).", "Together these used 50 vCPU-minutes."]}}